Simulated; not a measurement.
{"material": "amorphous Hf₆₅Ta₃₅ oxide", "family": "amorphous high-κ oxides", "design": {"base": "Ta", "second": "Hf", "second_percent": 65, "third": null, "third_percent": 0, "fourth": null, "fourth_percent": 0, "nitrogen": 0}, "nominal_atomic_percent": {"Hf": 20.47, "O": 68.5, "Ta": 11.02}, "method": "One cell of this glass, which learned potentials quenched from the melt and DFT then relaxed. One cell's values scatter about the glass's. Springs kept the hot anions from pairing. So fast a quench leaves more disorder than a real glass has, and the composition may really crystallise or unmix. VASP then calculated the cells in r²SCAN+rVV10 at one k-point, without spin. A cell counts as relaxed if no force is over 0.15 eV/Å. A learned potential proposes how the ions follow a strain or a field, and directions in which it slides are pinned. That can leave one cell's modulus a fifth too high. The moduli are Voigt's averages, an upper bound. Neighbours are counted within 1.32 times the cation's usual distance to its three nearest anions, and their means are over the cations. The mean bond length averages each kind of bond's median. The formation energy is from the elements' crystals and molecules, whose runs had their own cutoff and k-meshes, with no correction. The electrons' responses are plain r²SCAN's. The spectrum is of independent electrons on a finer mesh, with the empty bands raised by HSE06's shift. Tauc's line is fitted where α is 30,000 to 200,000 per cm, and no gap is given where it ends well below the cells' lowest transitions. The index is at 633 nm, from ε∞ in a finite field, with that spectrum's dispersion.", "check_against_measurements": {"summary": "Against measurements on dense films and bulk glasses of oxides and oxynitrides, this method's mean error, and its root-mean-square error in a change, were: density 1% low and 5% (45 cases); Young's modulus 18% low and 21% (29 cases); index 1% high and 3% (34 cases); dielectric constant κ 3% low and 37% (76 cases); Tauc gap 13% low and 23% (31 cases, and 1 with no value). Over amorphous materials of all sorts, they were 1% high and 2% for 50 bond lengths, and 1% high and 13% for 53 coordination numbers. No formation energy or thermal conductivity was compared.", "properties": {"density": {"bar": "met", "least_change_taken_as_resolved": "12%"}, "Young's modulus": {"bar": "missed, with an error in a change of 21% (23% among films), against a bar of 11% and 64% for predicting no change", "least_change_taken_as_resolved": "26%"}, "refractive index": {"bar": "missed, with an error in a change of 4.1% among films, against a bar of 3.5% and 19% for predicting no change", "least_change_taken_as_resolved": "7%"}, "dielectric constant κ": {"bar": "missed, with an error in a change of 37% (45% among films), against a bar of 15% and 90% for predicting no change", "least_change_taken_as_resolved": "57%"}, "Tauc gap": {"bar": "missed, with an error in a change of 23%, against a bar of 9% and 39% for predicting no change", "least_change_taken_as_resolved": "26%"}, "mean bond length": {"bar": "missed, with an error in a change of 2.7% among films, against a bar of 2% and 22% for predicting no change", "least_change_taken_as_resolved": "4%"}, "mean coordination number": {"bar": "missed, with an error in a change of 13% (15% among films), against a bar of 10% and 69% for predicting no change", "least_change_taken_as_resolved": "17%"}}}, "atoms_in_the_cell": {"Hf": 20, "O": 70, "Ta": 12}, "density_g_per_cm3": 9.134, "youngs_modulus_gpa": 138.575, "mean_coordination": 6.25, "mean_bond_length_angstrom": 2.06, "formation_energy_ev_per_atom": -3.458, "static_dielectric_constant": 20.424, "refractive_index": 2.148, "tauc_gap_ev": 4.735, "bulk_modulus_gpa": 119.772, "shear_modulus_gpa": 53.006, "electronic_dielectric_constant": 4.457, "hse06_gap_between_levels_at_gamma_ev": 4.786, "failures": [], "structure_from_the_learned_potential": {"cubic_cell_side_angstrom": 10.929, "positions_angstrom": {"Hf": [[8.269, 4.983, 2.722], [2.911, 5.957, 2.492], [5.31, 1.271, 8.301], [7.986, 0.597, 0.883], [5.136, 6.628, 0.374], [3.077, 9.582, 9.389], [5.531, 4.297, 7.952], [3.002, 1.569, 6.146], [1.102, 6.09, 10.44], [8.807, 5.544, 8.768], [5.706, 8.99, 2.696], [3.41, 3.788, 10.853], [8.295, 7.821, 0.773], [2.488, 5.883, 5.78], [6.718, 3.75, 0.427], [5.03, 7.243, 8.163], [5.104, 9.361, 6.077], [0.025, 7.307, 2.954], [5.156, 3.583, 4.339], [8.065, 9.392, 8.73]], "O": [[9.308, 6.578, 2.016], [2.985, 0.72, 8.496], [3.772, 5.14, 4.283], [1.571, 0.567, 2.476], [5.037, 5.642, 9.469], [3.888, 8.859, 4.464], [8.984, 5.285, 6.581], [7.33, 0.382, 8.365], [10.43, 8.607, 1.071], [8.649, 0.035, 5.368], [8.734, 1.837, 10.231], [9.711, 8.82, 7.783], [7.879, 8.858, 2.701], [6.146, 4.557, 5.831], [7.341, 4.366, 9.593], [9.185, 2.497, 6.263], [3.291, 9.989, 0.493], [8.611, 3.46, 1.232], [1.722, 7.884, 9.509], [3.29, 2.377, 4.241], [6.816, 2.641, 7.767], [10.121, 5.046, 10.625], [8.224, 9.813, 10.706], [1.736, 6.657, 3.974], [3.101, 6.027, 0.362], [5.573, 7.309, 5.937], [3.468, 1.922, 0.802], [4.723, 0.342, 6.568], [7.161, 5.822, 0.999], [10.112, 5.574, 4.112], [0.339, 2.919, 1.437], [1.294, 9.882, 7.935], [0.978, 4.65, 6.116], [6.291, 1.774, 0.444], [8.822, 3.471, 4.071], [8.173, 0.999, 2.882], [7.232, 6.172, 3.94], [4.951, 4.568, 0.935], [8.293, 7.385, 9.699], [9.616, 3.536, 8.677], [10.069, 0.374, 1.191], [2.184, 10.889, 5.145], [0.511, 2.949, 4.193], [6.418, 9.619, 4.534], [2.616, 3.976, 2.069], [4.437, 7.309, 2.275], [1.355, 7.428, 6.449], [10.746, 6.454, 8.703], [1.027, 6.269, 1.543], [6.324, 8.185, 0.884], [4.224, 10.678, 2.724], [10.231, 8.852, 4.069], [6.327, 1.932, 4.885], [3.77, 8.752, 7.525], [4.968, 10.88, 9.811], [1.137, 10.469, 10.297], [1.242, 1.916, 7.007], [4.754, 3.001, 9.459], [4.309, 2.888, 6.912], [1.502, 8.954, 2.567], [9.978, 0.577, 8.152], [0.542, 2.059, 9.902], [6.233, 10.572, 1.526], [6.881, 6.068, 7.793], [4.471, 8.079, 9.905], [3.916, 5.721, 7.218], [8.232, 7.927, 5.74], [6.424, 3.826, 2.86], [1.797, 4.373, 9.868], [6.391, 8.875, 7.775]], "Ta": [[7.147, 6.29, 5.792], [4.601, 0.413, 0.732], [8.478, 9.283, 4.501], [10.145, 3.156, 10.814], [1.618, 2.516, 2.816], [8.099, 1.724, 4.569], [10.207, 4.225, 5.42], [2.674, 10.035, 3.607], [0.562, 10.193, 1.113], [0.517, 8.115, 7.926], [0.96, 0.849, 8.528], [8.655, 1.955, 8.119]]}}, "structure_relaxed_by_dft": {"cubic_cell_side_angstrom": 10.764, "positions_angstrom": {"Hf": [[8.189, 4.869, 2.713], [2.858, 5.839, 2.47], [5.09, 1.257, 8.316], [8.006, 0.559, 0.966], [5.013, 6.556, 0.347], [2.987, 9.49, 9.169], [5.403, 4.288, 7.712], [2.868, 1.556, 6.086], [0.857, 6.29, 10.468], [8.699, 5.528, 8.638], [5.683, 8.812, 2.675], [3.131, 3.735, 10.723], [8.196, 7.659, 0.684], [2.558, 5.667, 5.75], [6.557, 3.703, 0.45], [5.157, 7.263, 8.071], [5.109, 9.353, 5.96], [0.012, 7.088, 3.165], [5.076, 3.469, 4.277], [8.111, 9.492, 8.558]], "O": [[9.13, 6.567, 2.124], [2.925, 0.804, 8.232], [3.765, 5.031, 4.191], [1.576, 0.419, 2.459], [5.228, 5.599, 9.348], [3.93, 8.687, 4.401], [8.903, 5.249, 6.493], [7.093, 0.566, 8.607], [10.528, 8.178, 0.565], [8.475, 0.012, 5.61], [8.768, 1.843, 10.218], [9.589, 8.672, 7.494], [7.852, 8.783, 2.535], [6.151, 4.496, 5.674], [7.293, 3.91, 9.241], [8.948, 2.504, 6.343], [3.006, 9.877, 0.506], [8.485, 3.451, 1.215], [1.713, 7.8, 9.304], [3.251, 2.237, 4.071], [6.496, 2.526, 7.428], [9.701, 5.245, 10.56], [8.168, 9.691, 10.579], [1.757, 6.464, 4.029], [2.919, 5.933, 0.267], [5.63, 7.301, 5.861], [3.388, 1.895, 0.848], [4.69, 0.483, 6.475], [7.059, 5.733, 0.839], [9.961, 5.385, 4.119], [0.26, 2.733, 1.494], [1.292, 9.763, 7.649], [1.002, 4.521, 6.159], [6.134, 1.73, 0.329], [8.683, 3.339, 4.074], [8.299, 0.65, 3.1], [6.975, 6.074, 3.757], [4.74, 4.485, 0.909], [8.147, 7.404, 9.418], [9.65, 3.575, 8.599], [10.016, 0.056, 1.236], [2.153, 10.661, 5.105], [0.502, 2.786, 4.234], [6.431, 9.539, 4.429], [2.48, 3.881, 2.048], [4.353, 7.195, 2.236], [1.46, 7.274, 6.295], [10.602, 6.353, 8.535], [0.931, 6.078, 1.715], [6.23, 8.099, 0.828], [4.159, 10.416, 2.665], [10.272, 8.944, 3.882], [6.174, 1.776, 4.708], [3.812, 8.71, 7.398], [4.782, 10.61, 9.725], [1.053, 10.293, 9.944], [1.033, 1.884, 6.816], [4.42, 3.055, 9.184], [4.032, 3.169, 6.453], [1.566, 8.585, 2.46], [9.566, 0.546, 8.152], [0.621, 1.989, 9.749], [6.198, 10.502, 1.589], [6.845, 5.977, 7.618], [4.367, 7.986, 9.766], [3.96, 5.787, 7.191], [8.314, 7.791, 5.304], [6.337, 3.695, 2.711], [1.229, 4.291, 10.197], [6.442, 8.934, 7.604]], "Ta": [[7.166, 6.251, 5.613], [4.515, 0.387, 0.794], [8.492, 9.365, 4.279], [10.168, 3.303, 10.641], [1.607, 2.353, 2.827], [7.975, 1.637, 4.686], [10.093, 4.02, 5.474], [2.597, 9.763, 3.571], [0.736, 9.819, 0.962], [0.548, 7.983, 7.706], [0.709, 0.808, 8.326], [8.258, 2.181, 8.261]]}}, "run_times": ["melt and quench on the learned potential PET-MAD-S 1.6 (with VASP's single points, to correct its pressure), 4 runs (98 to 102 atoms): 7,473 to 9,599 s each on 4 vCPUs (AMD EPYC).", "r²SCAN+rVV10 relaxation in VASP, 6 runs (98 to 102 atoms): 290 to 548 s each on 16 vCPUs (AMD EPYC, Intel Xeon).", "r²SCAN response to a field in VASP, 4 runs (98 to 102 atoms): 936 to 1,709 s each on 16 vCPUs (AMD EPYC, Intel Xeon).", "r²SCAN+rVV10 force constants in VASP, 4 runs (98 to 102 atoms): 491 to 828 s each on 16 vCPUs (AMD EPYC, Intel Xeon).", "r²SCAN+rVV10 elastic constants in VASP, 6 runs (98 to 102 atoms): 798 to 1,495 s each on 16 vCPUs (AMD EPYC).", "HSE06 levels in VASP, 4 runs (98 to 102 atoms): 180 to 216 s each on 16 vCPUs (AMD EPYC, Intel Xeon).", "r²SCAN optical spectrum in VASP, 4 runs (98 to 102 atoms): 458 to 877 s each on 16 vCPUs (AMD EPYC, Intel Xeon).", "melt and quench on the learned potential PET-MAD-S 1.6, 2 runs (102 atoms): 5,418 to 5,987 s each on 4 vCPUs (Intel Xeon)."]}